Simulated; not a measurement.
{"material": "amorphous Al₅₂Ti₃₉Ba₉ oxide", "family": "amorphous high-κ oxides", "design": {"base": "Al", "second": "Ti", "second_percent": 39, "third": "Ba", "third_percent": 9, "fourth": null, "fourth_percent": 0, "nitrogen": 0}, "nominal_atomic_percent": {"Al": 19.62, "Ba": 3.4, "O": 62.26, "Ti": 14.72}, "method": "The learned potential PET-MAD-S 1.6 cooled 6 melts of about 102 atoms (starting temperature 3000 to 3800 K) at 65 to 83 K/ps, with its pressure corrected to DFT's, to 45% of their starting temperature, and then to 300 K in a few ps. r²SCAN+rVV10 then relaxed each glass's atoms and volume at 0 K. Springs kept the hot anions from pairing. So fast a quench leaves more disorder than a real glass has, and the composition may really crystallise or unmix. VASP then calculated the cells in r²SCAN+rVV10 at one k-point, without spin. A cell counts as relaxed if no force is over 0.15 eV/Å. A learned potential proposes how the ions follow a strain or a field, and directions in which it slides are pinned. That can leave one cell's modulus a fifth too high. The moduli are Voigt's averages, an upper bound. Neighbours are counted within 1.32 times the cation's usual distance to its three nearest anions, and their means are over the cations. The mean bond length averages each kind of bond's median. The formation energy is from the elements' crystals and molecules, whose runs had their own cutoff and k-meshes, with no correction. The electrons' responses are plain r²SCAN's. The spectrum is of independent electrons on a finer mesh, with the empty bands raised by HSE06's shift. Tauc's line is fitted where α is 30,000 to 200,000 per cm, and no gap is given where it ends well below the cells' lowest transitions. The index is at 633 nm, from ε∞ in a finite field, with that spectrum's dispersion.", "check_against_measurements": {"summary": "Against measurements on dense films and bulk glasses of oxides and oxynitrides, this method's mean error, and its root-mean-square error in a change, were: density 1% low and 5% (45 cases); Young's modulus 18% low and 21% (29 cases); index 1% high and 3% (34 cases); dielectric constant κ 3% low and 37% (76 cases); Tauc gap 13% low and 23% (31 cases, and 1 with no value). Over amorphous materials of all sorts, they were 1% high and 2% for 50 bond lengths, and 1% high and 13% for 53 coordination numbers. No formation energy or thermal conductivity was compared.", "properties": {"density": {"bar": "met", "least_change_taken_as_resolved": "12%"}, "Young's modulus": {"bar": "missed, with an error in a change of 21% (23% among films), against a bar of 11% and 64% for predicting no change", "least_change_taken_as_resolved": "26%"}, "refractive index": {"bar": "missed, with an error in a change of 4.1% among films, against a bar of 3.5% and 19% for predicting no change", "least_change_taken_as_resolved": "7%"}, "dielectric constant κ": {"bar": "missed, with an error in a change of 37% (45% among films), against a bar of 15% and 90% for predicting no change", "least_change_taken_as_resolved": "57%"}, "Tauc gap": {"bar": "missed, with an error in a change of 23%, against a bar of 9% and 39% for predicting no change", "least_change_taken_as_resolved": "26%"}, "mean bond length": {"bar": "missed, with an error in a change of 2.7% among films, against a bar of 2% and 22% for predicting no change", "least_change_taken_as_resolved": "4%"}, "mean coordination number": {"bar": "missed, with an error in a change of 13% (15% among films), against a bar of 10% and 69% for predicting no change", "least_change_taken_as_resolved": "17%"}}}, "density_g_per_cm3": {"mean": 3.721, "standard_error": 0.019, "cells": 6}, "youngs_modulus_gpa": {"mean": 119.895, "standard_error": 5.133, "cells": 6}, "refractive_index": {"mean": 1.947, "standard_error": 0.016, "cells": 4}, "static_dielectric_constant": {"mean": 14.432, "standard_error": 0.801, "cells": 4}, "tauc_gap_ev": {"mean": 4.317, "standard_error": 0.087, "cells": 4}, "mean_coordination": {"mean": 5.251, "standard_error": 0.065, "cells": 6}, "mean_bond_length_angstrom": {"mean": 2.013, "standard_error": 0.008, "cells": 6}, "formation_energy_ev_per_atom": {"mean": -3.281, "standard_error": 0.005, "cells": 6}, "reuss_lower_bound_on_youngs_modulus_gpa": 112.351, "neighbours": {"Al": {"O": {"number": 4.55, "median_distance_angstrom": 1.803}}, "Ba": {"O": {"number": 8.905, "median_distance_angstrom": 2.851}}, "O": {"Al": {"number": 1.433, "median_distance_angstrom": 1.803}, "Ba": {"number": 0.491, "median_distance_angstrom": 2.851}, "Ti": {"number": 1.26, "median_distance_angstrom": 1.924}}, "Ti": {"O": {"number": 5.333, "median_distance_angstrom": 1.924}}}, "spectrum": {"note": "Near and below the gap it includes the defect states that so fast a quench leaves.", "photon_energy_ev": [3.3, 3.8, 4.3, 4.8, 5.3, 5.8, 6.3, 6.8, 7.3], "epsilon_2": [0.0, 0.0, 0.042, 0.402, 1.407, 2.625, 3.239, 3.173, 3.119]}, "notes_on_the_results": {"remarks": ["HSE06's highest filled and lowest empty levels at Γ, which may be a defect's, lie 4.00, 4.33, 4.00, 4.66 eV apart in the cells. It puts the six levels on each side of the gap 1.26 eV further apart, on average, than r²SCAN does.", "Tauc's line is fitted to the cells' mean r²SCAN spectrum of independent electrons, raised by that much, where α is 30,000 to 200,000 cm⁻¹. α first reaches 10,000 cm⁻¹ at 4.50 eV and 100,000 cm⁻¹ at 5.10 eV.", "The cells' own indices are 1.969, 1.913, 1.977, 1.928, and those cells' mean density is 3.711 g/cm³."]}, "run_times": ["melt and quench on the learned potential PET-MAD-S 1.6 (with VASP's single points, to correct its pressure), 6 runs (101 to 103 atoms): 3,807 to 7,439 s each on 4 vCPUs (AMD EPYC, Intel Xeon).", "r²SCAN+rVV10 relaxation in VASP, 6 runs (101 to 103 atoms): 362 to 1,923 s each on 16 vCPUs (AMD EPYC, Intel Xeon).", "r²SCAN response to a field in VASP, 4 runs (101 to 103 atoms): 904 to 2,877 s each on 16 vCPUs (AMD EPYC, Intel Xeon).", "r²SCAN+rVV10 force constants in VASP, 4 runs (101 to 103 atoms): 826 to 1,827 s each on 16 vCPUs (AMD EPYC).", "r²SCAN+rVV10 elastic constants in VASP, 6 runs (101 to 103 atoms): 1,004 to 1,620 s each on 16 vCPUs (AMD EPYC, Intel Xeon).", "HSE06 levels in VASP, 4 runs (101 to 103 atoms): 239 to 365 s each on 16 vCPUs (AMD EPYC).", "r²SCAN optical spectrum in VASP, 4 runs (101 to 103 atoms): 609 to 1,154 s each on 16 vCPUs (AMD EPYC, Intel Xeon)."]}